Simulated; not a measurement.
{"material": "6 layers of WSe₂, stacked as AbA BcB CaC AbA CaC BcB", "series": ["6 layers of WSe₂: the stacking changes"], "method": "Plane-wave PAW DFT in VASP, with static nuclei and a dipole correction, for a free-standing stack. It's relaxed in r²SCAN+rVV10 at 380 eV and 12×12 k-points, and again in each of rev-vdW-DF2, optB86b-vdW and LDA, on that method's own lattice. The lattice is the lone layer's. HSE06-D3(BJ) gives single points on the r²SCAN+rVV10 structures, at 350 eV and 6×6 k-points. Levels are generalised Kohn–Sham ones, on the mesh and the lines of symmetry, or for HSE06 on its mesh and at the main method's edges and valleys. Spin–orbit coupling is left out unless it's named, and starts with spin were tried in r²SCAN+rVV10. Each layer's type of structure is assumed, and it may never have been made in that form. The stacking is chosen, and keeps its threefold symmetry. It needn't be the lowest. The FFT grids are set by hand, so that compared runs share them, and VASP warns wherever one is under its accurate size.", "definitions": "A stacking's letters are its planes' sites from the bottom, with capitals for the anions and a space between layers. Two layers are parallel if the sites run the same way from the first plane of each to its second. The binding energy is against the layers alone on the same lattice, per area of one interface, and a spacing is between the facing planes of atoms. The potential's step is the electrostatic potential in the vacuum above less that below, and so is positive where the dipole points up. An electron's vacuum level is that much higher below than above. The polarisation is the dipole per area, which is ε₀ times the step. The moved electrons are those that cross the middle of a gap as the layers are put together.", "known_errors": ["Against measurements, r²SCAN+rVV10's mean absolute error, as a share of their mean, is 16% for the steps of BN's and four dichalcogenides' parallel stacks of 2 to 6 layers (chiefly Wang et al., arXiv:2108.07659, and Cao et al., arXiv:2407.20303; 14 values, mostly too low; 18% in changes between like cases, with 13 of 16 the right way; mark met); 0.3% for hexagonal layers' lattice constants, against their bulk crystals' (11 values, mostly too high; 2.2% in changes between like cases, with 53 of 53 the right way; mark met); 1.6% for the distances between layers' middles, against their bulk crystals' (13 values, mostly too high; 3.4% in changes between like cases, with 67 of 67 the right way; mark met). The marks are our own, and were set beforehand.", "r²SCAN+rVV10's steps are 10% off measured ones in bilayers and 20% in thicker stacks, for BN and dichalcogenides. It puts MoS₂'s above those of WS₂, MoSe₂ and WSe₂, where the one study of all four puts it lowest.", "The LDA has no long-range dispersion. Its binding energies in an early sample of bilayers differ from r²SCAN+rVV10's by 34% (144 cases, mostly below, and 50% at worst).", "Band edges and gaps weren't checked against measurements. These methods' gaps, HSE06's included, are usually under a free layer's quasiparticle gap."], "layers": [{"layer": "WSe₂", "structure": "trigonal prismatic (H)", "r²SCAN+rVV10": {"own_lattice_constant_A": 3.303, "strain_percent": 0.0, "size_of_its_own_step_V": 0.0}}], "each_layer_against_the_one_below": ["parallel", "parallel", "parallel", "parallel", "parallel"], "lattice_constant_A": {"r²SCAN+rVV10": 3.303, "rev-vdW-DF2": 3.299, "optB86b-vdW": 3.297, "LDA": 3.252}, "binding_energy_meV_per_A2": {"r²SCAN+rVV10": 21.93, "LDA": 12.45}, "spacings_from_the_bottom_A": {"r²SCAN+rVV10": [3.276, 3.267, 3.266, 3.266, 3.275], "rev-vdW-DF2": [3.184, 3.184, 3.184, 3.183, 3.183], "optB86b-vdW": [3.197, 3.197, 3.198, 3.197, 3.197], "LDA": [3.077, 3.086, 3.088, 3.086, 3.077]}, "potential's_step_mV": {"r²SCAN+rVV10": -49.2, "rev-vdW-DF2": -53.4, "optB86b-vdW": -50.6, "LDA": -65.4, "HSE06-D3(BJ)": -46.4}, "methods_agree_on_its_sign": "yes", "polarisation_pC_per_m": {"r²SCAN+rVV10": -0.436, "rev-vdW-DF2": -0.473, "optB86b-vdW": -0.448, "LDA": -0.579, "HSE06-D3(BJ)": -0.411}, "rise_of_the_mean_potential_at_the_atoms_from_each_layer_to_the_next_mV": {"r²SCAN+rVV10": [-40.3, -48.9, -47.8, 47.5, 40.3], "rev-vdW-DF2": [-42.8, -53.4, -51.5, 51.5, 42.9], "rev-vdW-DF2 with spin–orbit coupling": [-42.5, -53.1, -50.8, 50.9, 42.6], "optB86b-vdW": [-41.0, -50.7, -48.8, 48.9, 41.0], "LDA": [-52.5, -65.9, -62.5, 63.0, 52.4], "HSE06": [-37.3, -46.1, -45.2, 44.9, 37.3]}, "electrons_moved_up_across_each_gap_1e12_per_cm2": {"r²SCAN+rVV10": [1.35, 1.45, 1.47, -1.47, -1.35]}, "gap_eV": {"r²SCAN+rVV10": 1.207, "rev-vdW-DF2": 1.015, "rev-vdW-DF2 with spin–orbit coupling": 0.862, "optB86b-vdW": 1.043, "LDA": 0.926, "HSE06": 1.6}, "valence_and_conduction_edges_against_the_vacuum_above_eV": {"r²SCAN+rVV10": [-4.993, -3.787], "rev-vdW-DF2": [-5.01, -3.995], "rev-vdW-DF2 with spin–orbit coupling": [-4.956, -4.094], "optB86b-vdW": [-4.978, -3.934], "LDA": [-4.973, -4.046], "HSE06": [-5.171, -3.571]}, "their_places": {"r²SCAN+rVV10": ["Γ, with 1%, 7%, 26%, 41%, 22% and 3% on the layers from the bottom", "0.56 of the way from Γ to K, with 19%, 32%, 24%, 13%, 8% and 3% on the layers from the bottom"], "rev-vdW-DF2 with spin–orbit coupling": ["Γ, with 0%, 6%, 26%, 43%, 22% and 3% on the layers from the bottom", "0.56 of the way from Γ to K, with 23%, 34%, 23%, 11%, 7% and 3% on the layers from the bottom"], "HSE06": ["Γ, with 1%, 8%, 27%, 40%, 21% and 3% on the layers from the bottom", "0.56 of the way from Γ to K, with 17%, 31%, 25%, 14%, 9% and 4% on the layers from the bottom"]}, "r²SCAN+rVV10_structure": {"cell_A": [[2.8606, -1.6516, 0.0], [2.8606, 1.6516, 0.0], [0.0, 0.0, 51.0]], "fractional_positions": {"Se": "0.0000 0.0000 0.1435; 0.0000 0.0000 0.2089; 0.3333 0.3333 0.2732; 0.3333 0.3333 0.3385; 0.6667 0.6667 0.4026; 0.6667 0.6667 0.4680; 0.0000 0.0000 0.5320; 0.0000 0.0000 0.5974; 0.6667 0.6667 0.6615; 0.6667 0.6667 0.7269; 0.3333 0.3333 0.7911; 0.3333 0.3333 0.8565", "W": "0.3333 0.3333 0.1762; 0.6667 0.6667 0.3058; 0.0000 0.0000 0.4353; 0.3333 0.3333 0.5647; 0.0000 0.0000 0.6942; 0.6667 0.6667 0.8238"}}, "run_times": ["r²SCAN+rVV10 relaxation in VASP, 3 runs (3 atoms): 64 to 159 s each on 8 vCPUs (AMD EPYC).", "r²SCAN+rVV10 relaxation in VASP (18 atoms): 2,311 s on 16 vCPUs (AMD EPYC).", "r²SCAN+rVV10 single point and bands in VASP (18 atoms): 577 s on 32 vCPUs (AMD EPYC).", "rev-vdW-DF2 relaxation in VASP, 2 runs (3 atoms): 74 to 81 s each on 8 vCPUs (AMD EPYC).", "rev-vdW-DF2 relaxation in VASP (18 atoms): 875 s on 16 vCPUs (AMD EPYC).", "rev-vdW-DF2 single point and bands in VASP (18 atoms): 233 s on 32 vCPUs (Intel Xeon).", "rev-vdW-DF2 single point and bands with spin–orbit coupling in VASP (18 atoms): 1,450 s on 32 vCPUs (AMD EPYC).", "optB86b-vdW relaxation in VASP, 2 runs (3 atoms): 79 to 81 s each on 8 vCPUs (AMD EPYC, Intel Xeon).", "optB86b-vdW relaxation in VASP (18 atoms): 568 s on 16 vCPUs (AMD EPYC).", "optB86b-vdW single point and bands in VASP (18 atoms): 216 s on 32 vCPUs (AMD EPYC).", "LDA relaxation in VASP, 2 runs (3 atoms): 29 to 35 s each on 8 vCPUs (AMD EPYC).", "LDA relaxation in VASP (18 atoms): 741 s on 16 vCPUs (AMD EPYC).", "LDA single point and bands in VASP (18 atoms): 226 s on 32 vCPUs (AMD EPYC).", "r²SCAN+rVV10 single points with spin in VASP (18 atoms): 1,327 s on 16 vCPUs (AMD EPYC).", "r²SCAN+rVV10 single points of the layers, together and alone, in VASP (18 atoms): 1,102 s on 16 vCPUs (AMD EPYC).", "HSE06-D3(BJ) single point in VASP (18 atoms): 1,599 s on 32 vCPUs (Intel Xeon)."]}